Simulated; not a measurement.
{"formula": "ZnTiO3", "space_group": "R-3", "property": "point defect", "of": {"defect": "Ti on Zn's site"}, "method": {"name": "HSE06 supercell at one k-point, with the atoms relaxed from where r²SCAN left them after a search in PBEsol, and corrected for its size, with r²SCAN's changes of energy in a larger supercell of 190 atoms", "program": "VASP 6.6.1, with our DFT code for the band gap and the permittivities, and pydefect 0.10.1 for the correction", "known_error": "This sort of defect wasn't checked systematically, but donors' levels deeper than 0.1 eV were 0.3 eV from measured ones on average, and anion vacancies' 0.5 eV; those tests had no larger supercell and no relaxation in the hybrid."}, "notes": ["Charges from +2 to −2 were calculated, in a supercell of 80 atoms whose images lie 10.1 Å apart. There, at one mean-value k-point, away from Γ, VASP relaxed 24 defect structures with PBEsol, and then, with r²SCAN, the best at each charge that the defect held. A relaxation stops, often at its first step in the second functional, once it is predicted to gain under 4 meV more in the first or 8 meV in the second, and that gain is counted. One that runs out of steps may have up to 50 meV left. The size correction (after Kumagai and Oba) uses a static permittivity of 20 to 26 by axis.", "The remaining notes are on the crystal's structure and ground state.", "In a wide-gap oxide of Ti, V, Nb, Ta, Mo or W, the gap in r²SCAN is typically 0 to 15% below the measured edge of absorption, by our tests."], "caution": "Some of these results are doubtful; see the notes after them.", "values": {"stable_charges": null, "transition_levels": null}, "structure": {"cell": {"a": 5.071, "c": 13.874}, "sites": [["Zn", "6c", 0, 0, 0.1395], ["Ti", "6c", 0, 0, 0.3542], ["O", "18f", 0.0163, 0.3702, 0.9209]], "relaxed_in": "r²SCAN", "starting_structure": "a calculated one from the Materials Project"}, "ground_state": {"method": "r²SCAN", "program": "our DFT code", "energy_above_hull_meV_per_atom": 9, "magnetic_order": "none"}, "notes_on_the_results": {"notes": ["VASP then relaxed the perfect cell and five of the defect's structures in HSE06, on the same lattice. The perfect cell's atoms moved by up to 0.02 Å, which gained 0.14 eV, and the defect's structures were given the same moves beforehand. The valence-band top is the perfect cell's highest level, moved by r²SCAN's step from its k-point to the true top. The gap of 4.88 eV is HSE06's by our DFT code on r²SCAN's structure, plus the 0.11 eV by which relaxing widened it at the cell's k-point.", "With r²SCAN, VASP also relaxed the states that are stable or nearly so in a larger supercell, of 190 atoms whose images lie 13.6 Å apart, and corrected them likewise. That changed their energies by +0.06 eV at +2, +0.02 eV at +1, +0.02 eV at 0, +0.03 eV at −1 and +0.08 eV at −2. HSE06 wasn't run in that cell, and its energies at those charges are given the same changes.", "Its levels in HSE06 aren't settled, since not every run finished soundly.", "Counting from the valence-band top, the study from r²SCAN's energies, in HSE06's gap of 4.77 eV on r²SCAN's structure, has (+2/+1) at 3.56 eV; (+1/0) at 3.94 eV; (0/−1) at 4.14 eV; (−1/−2) at 4.33 eV. Not all of that study's levels are settled.", "These further numbers aren't settled. By HSE06's own states, at +2, +1, 0 and −2, (+2/+1) lies 1.50 eV below the conduction-band bottom, (+1/0) lies 0.74 eV below the conduction-band bottom and (0/−2) lies 0.57 eV below the conduction-band bottom.", "The remaining notes are on the crystal's structure and ground state.", "Only estimates put some other structures of this formula higher, so one may still be lower. They rest partly on a stored DFT result in our DFT code's r²SCAN, and partly on structures that a learned potential relaxed, and DFT didn't."]}, "run_times": {"this_property": ["Our DFT code, r²SCAN single point (10 atoms, 98 k-points): 4 s on 4 vCPUs (AMD EPYC 9R14).", "Our DFT code, HSE06 single point with band energies (10 atoms, 4×4×4 k-mesh, bands at 4 k-points): 33 s on 16 vCPUs (AMD EPYC).", "Our DFT code, r²SCAN single point with band energies (10 atoms, 6×6×6 k-mesh, bands at 4 k-points): 7 s on 4 vCPUs (AMD EPYC).", "Our DFT code, r²SCAN DFPT Γ-point phonons, permittivity and Born charges with their ground state (10 atoms, 98 k-points, further k-points of its own for the field's response): 13 s on 16 vCPUs (AMD EPYC).", "pydefect, finite-size charge corrections, 27 runs: 2 to 4 s each on 4 vCPUs, summing to 67 s.", "Its runs, timed or not, include those on the perfect crystal, and the semilocal search for the defect's structures."]}}